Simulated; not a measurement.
{"series": "Al adatoms on metals' fcc (100) faces", "what_changes": "the substrate's metal", "about": "These values are gathered from the members' own records, and the series may have further members that aren't given here. A pair of members is compared in the methods that have both. The methods disagree on it if two put it in opposite orders, each by more than any stated margin, and it's otherwise too close to tell if one is within that margin. Signs are counted likewise. A percentage is null where the mean size is within the margin. Agreement between methods doesn't show that they're right.", "quantities": [{"quantity": "barrier for hopping, in the easiest direction, in eV", "methods_and_checks": ["Plane-wave PAW in the DFT code. Sites and paths were searched on a learned potential that was corrected to each member's first method, and were converged in every semilocal one, while any hybrid's values are single points. A barrier for hopping is the highest saddle on the lowest route that was found from the adatom's lowest site to a copy of it, less that site's energy. On flat faces, mostly of metals, r²SCAN+rVV10's barriers have a median error of 26% against 87 measurements, which misses our mark of 20%."], "members": [{"member": "Al(100)", "r²SCAN+rVV10": 0.636, "PBEsol": 0.61, "RPBE": 0.574}, {"member": "fcc Co(100)", "note": "Its own record lists a doubt.", "RPBE": 0.441, "r²SCAN+rVV10": 0.457}, {"member": "Ni(100)", "RPBE": 0.618, "r²SCAN+rVV10": 0.68}, {"member": "Cu(100)", "r²SCAN+rVV10": 0.562, "PBEsol": 0.551, "RPBE": 0.481}, {"member": "Rh(100)", "note": "Its own record lists a doubt.", "r²SCAN+rVV10": 1.031, "PBEsol": 1.006, "RPBE": 0.925}, {"member": "Pd(100)", "note": "Its own record lists a doubt.", "PBEsol": 1.22, "r²SCAN+rVV10": 1.203, "RPBE": 1.149}, {"member": "Ag(100)", "r²SCAN+rVV10": 0.586, "PBEsol": 0.624, "RPBE": 0.53}, {"member": "Ir(100)", "r²SCAN+rVV10": 1.185, "PBEsol": 1.137, "RPBE": 1.049}, {"member": "Pt(100)", "r²SCAN+rVV10": 1.394, "PBEsol": 1.343, "RPBE": 1.272}, {"member": "Au(100)", "note": "Its own record lists a doubt.", "r²SCAN+rVV10": 0.873, "PBEsol": 0.91, "RPBE": 0.835}], "agreement": {"margin": 0.02, "RPBE against r²SCAN+rVV10": {"on_each_member's_sign": {"agree": 10, "disagree": 0}, "on_each_pair's_order": {"agree": 44, "disagree": 0, "too_close_to_tell": 1}, "mean_difference": -0.0733, "mean_absolute_difference_as_percent_of_the_mean_size": 8.5, "mean_absolute_difference_in_changes_between_members_as_percent_of_their_mean_size": 11.6}, "PBEsol against r²SCAN+rVV10": {"on_each_member's_sign": {"agree": 8, "disagree": 0}, "on_each_pair's_order": {"agree": 26, "disagree": 0, "too_close_to_tell": 2}, "mean_difference": -0.00862, "mean_absolute_difference_as_percent_of_the_mean_size": 3.4, "mean_absolute_difference_in_changes_between_members_as_percent_of_their_mean_size": 11.1}}}, {"quantity": "barrier for exchange with a surface atom, in eV", "methods_and_checks": ["Plane-wave PAW in the DFT code. Sites and paths were searched on a learned potential that was corrected to each member's first method, and were converged in every semilocal one, while any hybrid's values are single points. In an exchange the adatom takes a surface atom's place, and that atom becomes the adatom. On flat faces, mostly of metals, r²SCAN+rVV10's barriers have a median error of 26% against 87 measurements, which misses our mark of 20%."], "members": [{"member": "Al(100)", "r²SCAN+rVV10": 0.244, "PBEsol": 0.171, "RPBE": 0.115}, {"member": "Ni(100)", "RPBE": 0.899, "r²SCAN+rVV10": 1.146}, {"member": "Cu(100)", "r²SCAN+rVV10": 0.797, "PBEsol": 0.772, "RPBE": 0.579}, {"member": "Rh(100)", "note": "Its own record lists a doubt.", "r²SCAN+rVV10": 1.315, "PBEsol": 1.448, "RPBE": 1.105}, {"member": "Pd(100)", "note": "Its own record lists a doubt.", "PBEsol": 0.633, "r²SCAN+rVV10": 0.603, "RPBE": 0.368}, {"member": "Ag(100)", "r²SCAN+rVV10": 0.448, "PBEsol": 0.461, "RPBE": 0.212}, {"member": "Ir(100)", "r²SCAN+rVV10": 1.55, "PBEsol": 1.678, "RPBE": 1.312}, {"member": "Pt(100)", "r²SCAN+rVV10": 0.562, "PBEsol": 0.637, "RPBE": 0.372}, {"member": "Au(100)", "note": "Its own record lists a doubt.", "r²SCAN+rVV10": 0.113, "PBEsol": 0.152, "RPBE": 0.007}], "agreement": {"margin": 0.02, "RPBE against r²SCAN+rVV10": {"on_each_member's_sign": {"agree": 8, "disagree": 0, "too_close_to_tell": 1}, "on_each_pair's_order": {"agree": 35, "disagree": 0, "too_close_to_tell": 1}, "mean_difference": -0.201, "mean_absolute_difference_as_percent_of_the_mean_size": 26.7, "mean_absolute_difference_in_changes_between_members_as_percent_of_their_mean_size": 9.5}, "PBEsol against r²SCAN+rVV10": {"on_each_member's_sign": {"agree": 8, "disagree": 0}, "on_each_pair's_order": {"agree": 26, "disagree": 0, "too_close_to_tell": 2}, "mean_difference": 0.04, "mean_absolute_difference_as_percent_of_the_mean_size": 9.2, "mean_absolute_difference_in_changes_between_members_as_percent_of_their_mean_size": 14.6}}}, {"quantity": "adsorption energy, in eV", "methods_and_checks": ["Plane-wave PAW in the DFT code. Sites and paths were searched on a learned potential that was corrected to each member's first method, and were converged in every semilocal one, while any hybrid's values are single points. An adsorption energy is from the clean slab and the free atom, and is negative where the atom binds. Against 26 measured adsorption energies of metal atoms, nearly all on metals, r²SCAN+rVV10's median error is 26% (0.53 eV; always guessing the measured median gives 15%), and it binds too strongly in 21. That misses our mark of 10%."], "members": [{"member": "Al(100)", "r²SCAN+rVV10": -3.198, "PBEsol": -3.303, "RPBE": -2.803}, {"member": "fcc Co(100)", "note": "Its own record lists a doubt.", "RPBE": -3.456, "r²SCAN+rVV10": -3.923}, {"member": "Ni(100)", "RPBE": -3.866, "r²SCAN+rVV10": -4.618}, {"member": "Cu(100)", "r²SCAN+rVV10": -3.787, "PBEsol": -3.845, "RPBE": -3.038}, {"member": "Rh(100)", "note": "Its own record lists a doubt.", "r²SCAN+rVV10": -5.533, "PBEsol": -5.497, "RPBE": -4.635}, {"member": "Pd(100)", "note": "Its own record lists a doubt.", "PBEsol": -5.847, "r²SCAN+rVV10": -5.746, "RPBE": -4.934}, {"member": "Ag(100)", "r²SCAN+rVV10": -3.263, "PBEsol": -3.468, "RPBE": -2.638}, {"member": "Ir(100)", "r²SCAN+rVV10": -6.005, "PBEsol": -5.888, "RPBE": -5.026}, {"member": "Pt(100)", "r²SCAN+rVV10": -6.467, "PBEsol": -6.336, "RPBE": -5.477}, {"member": "Au(100)", "note": "Its own record lists a doubt.", "r²SCAN+rVV10": -4.454, "PBEsol": -4.581, "RPBE": -3.757}], "agreement": {"margin": 0.02, "all methods": {"on_each_member's_sign": {"agree": 10, "disagree": 0}, "on_each_pair's_order": {"agree": 44, "disagree": 1}}, "RPBE against r²SCAN+rVV10": {"on_each_member's_sign": {"agree": 10, "disagree": 0}, "on_each_pair's_order": {"agree": 44, "disagree": 1}, "mean_difference": 0.736, "mean_absolute_difference_as_percent_of_the_mean_size": 15.7, "mean_absolute_difference_in_changes_between_members_as_percent_of_their_mean_size": 16.8}, "PBEsol against r²SCAN+rVV10": {"on_each_member's_sign": {"agree": 8, "disagree": 0}, "on_each_pair's_order": {"agree": 28, "disagree": 0}, "mean_difference": -0.039, "mean_absolute_difference_as_percent_of_the_mean_size": 2.3, "mean_absolute_difference_in_changes_between_members_as_percent_of_their_mean_size": 9.3}}}]}